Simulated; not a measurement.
{"formula": "CuNiF4", "space_group": "Cmmm", "property": "magnetic ground state among collinear orders", "method": {"name": "r²SCAN+U (U = 2.4 eV on Ni)", "program": "dft", "known_error": "On oxides and halides with a U in our tests, it told rightly whether a magnet has a net moment or is an antiferromagnet in 158 of 184, missed measured ordered moments by 0.3 μB on average, and gave an order to 10 of 11 that really have none. Its competing phases and elements may have used any of our builds. Put on one zero, their energies agreed within 0.13 meV per atom in nine of ten, but about one magnetic run in fifty ended in another state."}, "notes": ["The moments are spins alone, and a site's is that within a sphere whose radius is about 0.4 of its atom's shortest bond."], "caution": "Some of these results are doubtful; see the notes after them.", "values": {"magnetic_order": "ferrimagnetic", "kind_of_order_is_decided_in_this_method": true, "net_moment_μB_per_formula_unit": 1.0, "magnetisation_T": 0.17, "site_moments_μB": {"Cu": -0.78, "Ni": 1.73}, "list_of_orders": [{"order": "the ground state's order (spins opposed in none of the Cu–Cu pairs at 3.19 Å, all of the Cu–Ni pairs at 3.56 Å, all at 3.66 Å and none of the Cu–Cu pairs at 4.58 Å)", "energy_meV_per_magnetic_atom": -24}, {"order": "spins opposed in none of the Cu–Cu pairs at 3.19 Å, all of the Cu–Ni pairs at 3.56 Å, none at 3.66 Å and all of the Cu–Cu pairs at 4.58 Å", "energy_meV_per_magnetic_atom": -17.4}, {"order": "spins opposed in half of the Cu–Cu pairs at 3.19 Å, half of the Cu–Ni pairs at 3.56 Å, 3/4 at 3.66 Å and half of the Cu–Cu pairs at 4.58 Å", "energy_meV_per_magnetic_atom": -15.2}, {"order": "spins opposed in all of the Cu–Cu pairs at 3.19 Å, half of the Cu–Ni pairs at 3.56 Å, half at 3.66 Å and half of the Cu–Cu pairs at 4.58 Å", "energy_meV_per_magnetic_atom": -14.4}, {"order": "parallel spins", "energy_meV_per_magnetic_atom": 0}]}, "structure": {"cell": {"a": 6.375, "b": 6.592, "c": 3.17}, "sites": [["Cu", "2a", 0, 0, 0], ["Ni", "2c", 0.5, 0, 0.5], ["F", "4g", 0.2981, 0, 0], ["F", "4j", 0, 0.2029, 0.5]], "relaxed_in": "r²SCAN+U (U = 2.4 eV on Ni)", "starting_structure": "a calculated one from the Open Quantum Materials Database"}, "ground_state": {"method": "r²SCAN+U", "program": "dft", "energy_above_hull_meV_per_atom": 28}, "notes_on_the_results": {"notes": ["By their coarse meshes of k-points, the list's energies can be several meV off.", "The crystal's relaxation began in space group P2/m with 6 atoms in the primitive cell, and ended within 0.03 Å of the higher symmetry of space group Cmmm.", "Another structure of this formula, one built by analogy with a form of LiCoF₄, in space group P2_1/c, lies 21 meV per atom below the crystal.", "Spins are parallel out to 3.17 Å, and opposed in all of the Cu–Ni pairs at 3.56 Å and in all at 3.66 Å.", "This is the lowest state found from 11 collinear starts. The list's distances and energies, per Cu or Ni atom, are from rougher runs with fewer k-points, on the structure relaxed from parallel spins. With the two compared states relaxed and with the full k-points, this state lies 24 meV per Cu or Ni atom below parallel spins. The list leaves out further states, from −13.6 up.", "The electrons with a U may settle in several states, and this is the lowest that a search found in this cell.", "The crystal has moments on Cu, which has no U, and in our tests on such compounds the gap in r²SCAN+U was typically a third of HSE06's."]}}